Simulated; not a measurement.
{"formula": "La2Rh2Zn", "space_group": "C2/c", "property": "electric field gradients and quadrupole couplings", "method": {"name": "r²SCAN", "program": "dft", "known_error": "In our tests on 74 crystals, 83 quadrupole couplings of various elements lay typically 10% from the measured ones, and within 25% four times in five, though small ones can be far off."}, "notes": ["The gradients are for atoms at rest. Vzz is the tensor's principal value of largest size. A coupling is the size of eQVzz/h, for the isotope's tabulated quadrupole moment Q (Stone, IAEA, INDC(NDS)-0833, 2021)."], "caution": "Some of these results are doubtful; see the notes after them.", "values": {"sites": {"La": {"Vzz_1e21_V_per_m2": 10.5, "asymmetry": 0.84, "Vzz_axis": "at 59° to its shortest bond (to Rh)", "isotope": "139La", "quadrupole_coupling_size_MHz": 52.2, "highest_NQR_line_MHz": 10.3}, "Rh": {"Vzz_1e21_V_per_m2": -14.4, "asymmetry": 0.94}, "Zn": {"Vzz_1e21_V_per_m2": -7.14, "asymmetry": 0.34, "isotope": "67Zn", "quadrupole_coupling_size_MHz": 21.1, "highest_NQR_line_MHz": 6.18}}}, "structure": {"cell": {"a": 10.23, "b": 5.573, "c": 8.162, "beta": 108.97}, "sites": [["La", "8f", 0.1472, 0.152, 0.1501], ["Rh", "8f", 0.1311, 0.3526, 0.5243], ["Zn", "4e", 0, 0.625, 0.25]], "relaxed_in": "r²SCAN", "starting_structure": "a calculated one from the Alexandria database"}, "ground_state": {"method": "r²SCAN", "program": "dft", "energy_above_hull_meV_per_atom": 22, "magnetic_order": "none"}, "notes_on_the_results": {"notes": ["At Rh and Zn, a coarser mesh of k-points may change the gradient by up to a quarter, or by 0.04 × 10²¹ V/m² where it is small.", "Where the asymmetry is near 1, Vzz's sign and axis say little."]}, "run_times": {"this_property": ["r²SCAN single point with electric field gradients, 2 runs (10 atoms): 23 s (810 k-points) and 43 s (1,920 k-points) on 16 vCPUs (AMD EPYC)."]}}